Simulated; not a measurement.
{"formula": "TiMnCo2", "space_group": "Fm-3m", "property": "plasma frequency and Fermi velocity", "method": {"name": "r²SCAN", "program": "The DFT code and BoltzTraP2 26.3.1", "known_error": "In our tests on 28 metals, its plasma frequencies missed the measured ones by 13% in the median and were mostly too high, most of all in the magnets Fe and FeSn, at 1.7 and 2.6 times the measured."}, "notes": ["BoltzTraP2 interpolated the bands from 145 irreducible k-points. The sums over the Fermi surface are at 300 K, without spin–orbit coupling. The plasma frequency is Drude's, unscreened. All electrons are taken to have one mean free path λ, which isn't calculated. Correlations that make electrons heavier are left out.", "These are the figures of the magnetic order that is given, and can change much with that order.", "The remaining notes are on the crystal's structure and ground state.", "r²SCAN can give a metal moments that are too large, or that the real one lacks, and can choose the wrong order."], "values": {"plasma_frequency_eV": 3.72, "rms_fermi_velocity_1e5_m_per_s": 4.32, "resistivity_times_mean_free_path_1e-16_ohm_m2": 16.4, "spin_polarisation_of_current_percent": 94}, "structure": {"cell": {"a": 5.848}, "sites": [["Ti", "4a", 0, 0, 0], ["Mn", "4b", 0.5, 0.5, 0.5], ["Co", "8c", 0.25, 0.25, 0.25]], "relaxed_in": "r²SCAN", "starting_structure": "a calculated one from the Open Quantum Materials Database"}, "ground_state": {"method": "r²SCAN", "program": "dft", "energy_above_hull_meV_per_atom": 0, "magnetic_order": "ferrimagnetic"}, "notes_on_the_results": {"notes": ["The mean plasma frequency is 3.66 eV for the majority spin and 0.66 eV for the minority spin, which add in squares. In these sums the two spins have 0.33 and 0.02 states per eV and atom, with root-mean-square velocities of 4.39 and 3.10 × 10⁵ m/s. With one relaxation time, the current's spin polarisation is 94%, in favour of the majority spin."]}, "run_times": {"this_property": ["r²SCAN single point with band energies, 3 runs (4 atoms, 16×16×16 k-mesh, spin-polarised): from 17 s (bands at 56 k-points) to 22 s (bands at 320 k-points) on 4 vCPUs (AMD EPYC), summing to 56 s.", "BoltzTraP2, band interpolation and Boltzmann transport, 2 runs (4 atoms, 7 bands): 8 s (56 irreducible k-points) and 9 s (145 irreducible k-points) on 4 vCPUs (AMD EPYC).", "Together these used 4.9 vCPU-minutes."]}}